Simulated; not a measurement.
{"formula": "ErCl3", "space_group": "C2/m", "property": "relaxed structure and ground state", "method": {"name": "PBE+D3", "program": "our DFT code", "in_general": "The crystal is relaxed with density functional theory in our DFT code, a plane-wave PAW code, using PBE+D3, with spin. That is PBE, a GGA functional, with the D3(BJ) correction for dispersion forces. DFT starts from a learned potential's guess (PET-MAD or PET-OMat) where that lies near the starting structure, and from the starting structure too where the guess goes far. A few collinear magnetic orders are tried wherever a moment survives, and the relaxation keeps the starting symmetry unless such an order lowers it. All this is at 0 K, for perfectly ordered crystals, without zero-point energy, spin–orbit coupling or a Hubbard U.", "caveats": ["Holding 4f in the core can leave false steps in formation energy against La and Lu, which keep it in the valence. We haven't measured them in PBE+D3. A frozen 4f shell overstates the lanthanides' contraction. In our r²SCAN tests against measured cells, insulators' volumes were typically 2% too large with Pr or Nd and 1 to 2% too small with Dy to Tm, against 0.5% too large with Y, La or Lu.", "Our PAW files hold the 4f electrons of Er in the core, as those of a trivalent ion, so its 4f moments and levels are left out unless a method treats that shell by name."]}, "notes": ["Er is calculated as trivalent, with its 4f electrons held in the core, so their moment and levels are left out. Its PAW file is pslibrary's, regenerated by Quantum ESPRESSO 7.5's atomic code with an added f projector that was set by agreement with VASP.", "Holding 4f in the core can leave false steps in formation energy against La and Lu, which keep it in the valence. We haven't measured them in PBE+D3. A frozen 4f shell overstates the lanthanides' contraction. In our r²SCAN tests against measured cells, insulators' volumes were typically 2% too large with Pr or Nd and 1 to 2% too small with Dy to Tm, against 0.5% too large with Y, La or Lu."], "values": {"volume_Å3_per_atom": 29.56, "density_g_per_cm3": 3.84, "formation_energy_eV_per_atom": -2.426, "band_gap_eV": 4.75, "least_direct_gap_eV": 4.83, "magnetic_order_without_4f_moments": "none"}, "structure": {"cell": {"a": 6.776, "b": 11.691, "c": 6.378, "beta": 110.62}, "sites": [["Er", "4g", 0, 0.1664, 0], ["Cl", "4i", 0.2188, 0, 0.2499], ["Cl", "8j", 0.2411, 0.1784, 0.7575]], "relaxed_in": "PBE+D3", "starting_structure": "a measured one from the Crystallography Open Database", "before_relaxation": {"space_group": "C2/m", "cell": {"a": 6.804, "b": 11.746, "c": 6.319, "beta": 110.85}, "sites": [["Er", "4g", 0, 0.1662, 0], ["Cl", "4i", 0.2199, 0, 0.2475], ["Cl", "8j", 0.2411, 0.1776, 0.7537]]}}, "measured": ["Measured at an unlisted temperature: a = 6.804 Å, b = 11.746 Å, c = 6.319 Å and β = 110.85° (European Physical Journal B, 2000; COD 6000034). The relaxed volume is 0.2% larger. In the measured cell, the relaxed fractional coordinates put every atom within 0.03 Å of its measured place."], "notes_on_the_results": {"notes": ["Relaxed ErCl₃: space group C2/m, 8 atoms in the primitive cell, 29.56 Å³ per atom, 3.84 g/cm³", "Neighbours: Er has 6 Cl at 2.62 Å [ErCl₆ octahedron, angles 83 to 94°]. Cl1 has 2 Er at 2.62 Å (96° apart). Cl2 has 2 Er at 2.62 Å (97° apart). The shortest Er–Er distance is 3.89 Å.", "The strongest bonds, judged by their lengths, form layers, and the shortest contact between those is Cl–Cl at 3.73 Å.", "DFT ends in this structure both from the starting structure and from a learned potential's guess.", "Formation energy: −2.426 eV per atom, from hcp Er (space group P6_3/mmc) and Cl₂ molecules.", "Magnetism: no moments survive from a start with parallel spins. Er's 4f moment is left out, since its 4f electrons are held in the core.", "Band gap (PBE+D3): 4.75 eV, indirect, from Γ to the zone-boundary point k = (0, 1, 0). The least direct gap is 4.83 eV, at the zone-boundary point k = (0, 1, 0). Here k is in the reciprocal axes of the conventional cell."]}, "run_times": {"this_calculation": ["Our DFT code, PBE+D3 single point, 2 runs (8 atoms, spin-polarised): 9 s (32 k-points) and 9 s (36 k-points) on 4 vCPUs (Intel Xeon).", "Our DFT code, PBE+D3 relaxation, 4 runs (8 atoms): from 4 s (36 k-points, 2 steps) to 31 s (32 k-points, 11 steps) on 4 vCPUs, summing to 53 s.", "Our DFT code, PBE+D3 relaxation (8 atoms, 180 k-points, 2 steps): 8 s on 16 vCPUs (Intel Xeon).", "Our DFT code, PBE+D3 single point with band energies, 2 runs (8 atoms, 36 k-points): 2 s (bands at 11 k-points) and 7 s (bands at 97 k-points) on 4 vCPUs (AMD EPYC).", "s-dftd3, D3 dispersion energies at several volumes (8 atoms): 1 s on 4 vCPUs (Intel Xeon).", "Together these used 7.5 vCPU-minutes."]}}